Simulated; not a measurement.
{"formula": "TlFeI3", "space_group": "Pnma", "property": "magnetic ordering temperature, exchange couplings and magnons", "method": {"name": "r²SCAN+U+rVV10 (U = 2.5 eV on Fe) fit to collinear orders' energies, with a classical Monte Carlo", "program": "The DFT code and UppASD 6.0.2", "known_error": "On oxides and fluorides with a U it was mostly too low, and came within a quarter of the measured ordering temperature for 7 of 9 in our first test but only 1 of 11 in a second, where it gave 0.1 to 2 times the measured one, and it was far too high for a ferromagnetic iodide."}, "notes": ["These values belong to the calculated collinear order, which may well not be the real one, and another order would have others.", "The couplings are from the energies of collinear orders, with the relaxed crystal held. 12 runs were made, in cells of up to 40 atoms. The k-meshes have 8 to 16 points.", "The Curie–Weiss temperature is much rougher than an ordering temperature, and can have the wrong sign where couplings compete.", "With the same couplings, quantum spins S would have mean-field and Curie–Weiss temperatures (S + 1)/S times as large as these classical ones.", "With a U the couplings and magnons may still be too strong. Classical spins order too low, which can hide that in the temperature.", "The values leave out spin–orbit coupling.", "The remaining notes are on the crystal's structure and ground state.", "In our tests on five chlorides and bromides, the gap in r²SCAN with a U was up to 1.5 eV too narrow.", "With spin–orbit coupling a gap in r²SCAN+U+rVV10 is usually too narrow, so it needn't be nearer the real one than the gap without.", "r²SCAN+U+rVV10 can choose the wrong magnetic order, or give one to a crystal that really has none."], "caution": "Some of these results are doubtful; see the notes after them.", "values": {"neel_temperature_K": null}, "structure": {"cell": {"a": 9.966, "b": 4.266, "c": 15.858}, "sites": [["Tl", "4c", 0.0512, 0.25, 0.1715], ["Fe", "4c", 0.3392, 0.25, 0.947], ["I", "4c", 0.223, 0.25, 0.7895], ["I", "4c", 0.3286, 0.25, 0.507], ["I", "4c", 0.4767, 0.25, 0.104]], "relaxed_in": "r²SCAN+U+rVV10 (U = 2.5 eV on Fe)", "starting_structure": "a measured one from the Crystallography Open Database"}, "ground_state": {"method": "r²SCAN+U+rVV10", "program": "dft", "energy_above_hull_meV_per_atom": 0, "magnetic_order": "antiferromagnetic"}, "notes_on_the_results": {"notes": ["The fit is too poor for any of the figures below to be given as a value. Such a misfit comes from couplings of more than two spins, from orbitals that are filled differently in different orders, or from longer couplings than could be fitted.", "They are fitted to E = −Σ J e·e over pairs of unit vectors, so a positive J favours parallel spins. There are 5 couplings, out to 8.4 Å, which take in those of longer bonds. Of the couplings, 4 are too small to tell from none, and taken as none. The fit has no separate term for one bond within that reach, at 7.35 Å, so its coupling is either missing or taken in by others. The model lacks a coupling between spins two steps apart along a row of neighbours, at 8.5 Å, which no order in a merely doubled cell can show. The fit misses the energies by 1.1 meV per spin, where those energies span 4.7 meV per spin. The spins are Fe 4.0 μB, by the orders' net moments.", "The chief couplings in meV, each with the first atom's number of such neighbours: Fe–Fe +1.22 (2 at 4.27 Å).", "All of one atom's couplings add up to: Fe +2.44 meV.", "In the model this order is stable against every small turn, so no spiral, canting or other order lies lower.", "In a classical Monte Carlo (UppASD) it orders at 0.18 K, against 9.4 K in mean field. Its couplings of over a twentieth of the strongest join the spins only into chains. The Monte Carlo's figure then rests on what little holds the order together, and on the shape of the sample that was simulated, so it isn't given as a value. Whether and where the real crystal orders would also depend on quantum fluctuations and on the anisotropy, which is left out. The Curie–Weiss temperature is +9.4 K for these classical spins.", "Magnons, by UppASD's linear spin-wave theory without anisotropy: their band is 2.4 meV wide, and a softer mode lies below the long waves, so no speed is given for them.", "The remaining notes are on the crystal's structure and ground state.", "The ground state's band edges weren't searched for again with spin–orbit coupling, so its gap with that may be too wide."]}, "run_times": {"this_property": ["r²SCAN+U+rVV10 single point, 9 runs (spin-polarised): from 15 s (20 atoms, 16 k-points) to 52 s (40 atoms, 8 k-points) on 16 vCPUs (AMD EPYC), summing to 5.9 min.", "r²SCAN+U+rVV10 single point, 3 runs (20 atoms, 16 k-points, spin-polarised): 52 to 93 s each on 4 vCPUs (AMD EPYC), summing to 3.9 min.", "UppASD, classical Heisenberg Monte Carlo temperature scan with the model's ground state and spin waves (4 spins and 4 couplings per cell, supercells of some thousands of spins): 25 s on 16 vCPUs (AMD EPYC).", "Together these used 1.9 vCPU-hours."]}}